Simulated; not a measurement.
{"formula": "Ba5Ga6O14", "space_group": "Cmc2_1", "property": "electronic permittivity and Born charges", "method": {"name": "HSE06 perturbation theory, with the ions held, on the structure from r²SCAN", "program": "dft", "known_error": "In our tests of HSE06 on 19 crystals without moments, the electronic permittivity was typically 2% from the measured one, and at worst 35% too low."}, "notes": ["The indices and the reflectance, at normal incidence, hold well below the gap and above the vibrations, and the polarisability is by Clausius and Mossotti's relation. A single permittivity is a mean over directions, and the single index and the reflectance follow from the mean electronic permittivity. The principal indices are listed lowest first, and the birefringence is their spread.", "Tensors have x along a and y in the plane of a and b, and a Born tensor is that of the atom at its site's listed position, with a row for each direction of the field. An element's sites are numbered in the structure's order.", "The structure's stability wasn't tested in HSE06.", "The remaining notes are on the crystal's structure and ground state.", "The gap in r²SCAN is typically 20 to 30% too narrow, by our tests."], "values": {"electronic_permittivity": 3.23, "refractive_index": 1.8, "principal_refractive_indices": [1.791, 1.797, 1.807], "birefringence": 0.016, "reflectance_below_the_gap": 0.081, "electronic_polarisability_Å3_per_formula_unit": 41.3, "electronic_permittivity_tensor": [[3.27, 0, 0], [0, 3.21, 0], [0, 0, 3.23]], "born_charges_e": [{"site": "Ba1", "mean": 2.63, "tensor": [[2.42, 0, 0], [0, 2.82, 0.08], [0, 0.03, 2.65]]}, {"site": "Ba2", "mean": 2.63, "tensor": [[2.42, -0.05, -0.03], [0, 2.75, -0.11], [-0.02, -0.05, 2.71]]}, {"site": "Ba3", "mean": 2.66, "tensor": [[2.79, -0.29, 0.11], [-0.28, 2.31, -0.04], [0.06, -0.03, 2.89]]}, {"site": "Ga1", "mean": 2.64, "tensor": [[2.84, 0, 0], [0, 2.56, -0.19], [0, 0.01, 2.51]]}, {"site": "Ga2", "mean": 2.74, "tensor": [[2.93, 0, 0], [0, 2.54, -0.07], [0, 0.04, 2.75]]}, {"site": "Ga3", "mean": 2.7, "tensor": [[2.78, 0.01, 0.16], [0.09, 2.7, 0.07], [-0.01, -0.06, 2.62]]}, {"site": "Ga4", "mean": 2.74, "tensor": [[2.87, -0.11, -0.02], [-0.16, 3.01, 0.05], [0.04, -0.07, 2.34]]}, {"site": "O1", "mean": -2.02, "tensor": [[-2.8, 0, 0], [0, -1.5, -0.16], [0, -0.12, -1.75]]}, {"site": "O2", "mean": -2.12, "tensor": [[-1.91, 0, 0], [0, -2.14, -0.03], [0, 0.04, -2.3]]}, {"site": "O3", "mean": -2.2, "tensor": [[-1.85, 0, 0], [0, -2.75, 0.06], [0, -0.07, -1.99]]}, {"site": "O4", "mean": -2.16, "tensor": [[-2.09, 0, 0], [0, -2.02, -0.09], [0, -0.07, -2.37]]}, {"site": "O5", "mean": -2.11, "tensor": [[-2.4, 0.38, -0.08], [0.52, -1.82, 0.13], [0.02, 0, -2.1]]}, {"site": "O6", "mean": -2.04, "tensor": [[-2.47, 0.33, 0.05], [0.35, -1.86, 0.01], [0.07, -0.04, -1.8]]}, {"site": "O7", "mean": -2.12, "tensor": [[-2.16, -0.1, -0.14], [-0.08, -1.79, -0.14], [-0.16, -0.14, -2.42]]}, {"site": "O8", "mean": -2.05, "tensor": [[-1.82, 0.31, 0.13], [0.24, -2.51, 0.08], [0.14, 0.07, -1.83]]}, {"site": "O9", "mean": -2.16, "tensor": [[-1.79, -0.21, 0.13], [-0.23, -2.53, -0.04], [0.15, -0.04, -2.16]]}]}, "structure": {"cell": {"a": 12.083, "b": 11.72, "c": 11.445}, "sites": [["Ba", "4a", 0, 0.0113, 0], ["Ba", "8b", 0.1433, 0.3345, 0.0407], ["Ba", "8b", 0.1539, 0.3652, 0.4706], ["Ga", "4a", 0, 0.1987, 0.2796], ["Ga", "4a", 0, 0.4922, 0.7584], ["Ga", "8b", 0.1364, 0.1545, 0.7362], ["Ga", "8b", 0.2413, 0.0959, 0.2573], ["O", "4a", 0, 0.1615, 0.6653], ["O", "4a", 0, 0.1936, 0.1234], ["O", "4a", 0, 0.355, 0.3132], ["O", "4a", 0, 0.494, 0.5995], ["O", "8b", 0.128, 0.4428, 0.8367], ["O", "8b", 0.127, 0.1434, 0.3569], ["O", "8b", 0.1504, 0.151, 0.8935], ["O", "8b", 0.2056, 0.0261, 0.6616], ["O", "8b", 0.2183, 0.2764, 0.6709]], "relaxed_in": "r²SCAN", "starting_structure": "a calculated one from the Materials Project"}, "ground_state": {"method": "r²SCAN", "program": "dft", "energy_above_hull_meV_per_atom": 42, "magnetic_order": "none"}, "run_times": {"this_property": ["HSE06 single point (50 atoms, 4 k-points): 70 s on 16 vCPUs (Intel Xeon).", "HSE06 DFPT permittivity and Born charges with their ground state (50 atoms, 4 k-points): 15 min on 32 vCPUs (Intel Xeon).", "Together these used 8.1 vCPU-hours."]}}